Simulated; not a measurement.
{"formula": "Ce2ThPu3P6", "space_group": "C2/m", "property": "relaxed structure and formation energy", "method": {"name": "r²SCAN", "program": "dft", "known_error": "On compounds of Pa to Cm in our tests, with or without rVV10, it missed over 50 measured formation enthalpies by 0.07 to 0.08 eV per atom and 147 volumes by 2.2% on average."}, "notes": ["A learned potential took the relaxation's first steps, and DFT finished it. No distortion of lower symmetry was looked for, except any that an order of spins or orbitals brings, so the crystal may be unstable against one.", "The hull is built from a list of measured and predicted phases of these elements, in the same method. Most of those were relaxed by a learned potential and then loosely by DFT, which in a few left the potential's cell as it was.", "In our tests the cohesive energies of Th to Cm missed by up to 1 eV per atom.", "The density takes Pu's mass number as 244.", "A label such as Pu1 counts that element's sites, in the structure's order.", "Our list of phases has no other structure of this formula, so none was compared.", "r²SCAN leaves the 4f electron of trivalent Ce at the Fermi level, which can make an insulator a metal. A partly filled 4f shell has several states in r²SCAN, and a calculation can end in one that is up to 0.1 eV per atom above the lowest.", "A partly filled 5f shell has several states in r²SCAN, and a calculation can end in one that is up to 0.1 eV per atom above the lowest, with another gap and another ranking of the magnetic orders. In our tests, r²SCAN's volumes for metals with moments on plutonium ran from 6% too small to 10% too large.", "The moments on plutonium are the spins alone, without the orbital moment, which opposes the spin and is usually as large or larger. The real moments on plutonium, and their order, may be quite different, and in many such metals they vanish. With five 5f electrons plutonium's real moment is about 1 μB at most, and with six it is zero, so a larger spin here doesn't mean a larger real moment.", "Thorium and plutonium have no stable isotopes, so this crystal is radioactive.", "In our tests on intermetallic compounds and pnictides of trivalent Ce, HSE06 closed so narrow a gap in about half, and widened it in most others. So the gap in r²SCAN can be too wide as well as too narrow, and the crystal may be a metal.", "r²SCAN can choose the wrong magnetic order, or give one to a crystal that really has none.", "The moment on Ce is the spin alone, without the orbital moment, which opposes the spin and is usually larger."], "values": {"formation_energy_eV_per_atom": -1.661, "energy_above_hull_meV_per_atom": 0, "cohesive_energy_eV_per_atom": 5.32, "band_gap_eV": 0.08, "gap_is_direct": false, "least_direct_gap_eV": 0.11, "density_g_per_cm3": 8.07, "volume_Å3_per_atom": 24.54, "magnetic_order": "antiferromagnetic", "kind_of_order_is_decided_in_this_method": true, "net_moment_μB_per_formula_unit": 0.0, "dimensions_of_bonding": 3, "is_polar": false, "nearest_neighbours_Å": {"Pu–P": 2.88, "Th–P": 2.92, "Ce–P": 2.93}, "neighbours": {"Ce": "6 P at 2.93 Å [CeP₆ octahedron]", "Th": "6 P at 2.92 Å [ThP₆ octahedron]", "Pu1": "6 P (4 at 2.88 and 2 at 2.89 Å) [PuP₆ octahedron]", "Pu2": "6 P (4 at 2.88 and 2 at 2.89 Å) [PuP₆ octahedron]", "P1": "3 Pu (2 at 2.88 and 1 at 2.89 Å), 1 Th at 2.92 Å and 2 Ce at 2.93 Å", "P2": "3 Pu (2 at 2.88 and 1 at 2.89 Å), 1 Th at 2.92 Å and 2 Ce at 2.93 Å"}, "lowest_mixture_of_other_formulas": [{"formula": "ThPu5P6", "space_group": "C2/m", "share_of_atoms": 0.4, "formation_energy_eV_per_atom": -1.574, "structure_is_from": "Alexandria"}, {"formula": "CeP", "space_group": "Fm-3m", "share_of_atoms": 0.333, "formation_energy_eV_per_atom": -1.767, "structure_is_from": "the Materials Project"}, {"formula": "Th3Pu5P8", "space_group": "R-3m", "share_of_atoms": 0.267, "formation_energy_eV_per_atom": -1.646, "structure_is_by_analogy": true}], "energy_above_that_mixture_meV_per_atom": -3}, "structure": {"cell": {"a": 7.108, "b": 12.312, "c": 7.133, "beta": 109.4}, "sites": [["Ce", "4g", 0, 0.3335, 0], ["Th", "2a", 0, 0, 0], ["Pu", "2d", 0, 0.5, 0.5], ["Pu", "4h", 0, 0.167, 0.5], ["P", "4i", 0.2467, 0, 0.7443], ["P", "8j", 0.2489, 0.334, 0.7447]], "relaxed_in": "r²SCAN", "before_relaxation": {"source": "a calculated one from the Alexandria database", "left_out_as_compressed": true, "compared_with": "the relaxed cell, which is over 3% larger"}}, "notes_on_the_results": {"notes": ["Through its 6 P, Ce shares edges with 3 Ce, 3 Th and 6 Pu, and corners with 6 Pu. Through its 6 P, Th shares edges with 6 Ce and 6 Pu, and corners with 6 Pu. Through its 6 P, each Pu shares edges with 4 Ce, 2 Th and 6 Pu, and corners with 4 Ce and 2 Th.", "The formation energy is relative to fcc Ce, fcc Th, distorted δ-Pu (not its usual form, antiferromagnetic in r²SCAN, unlike the real metal) and black P (measured enthalpies usually start from red P or else from white P, which lies higher).", "Its gap is called direct or indirect in the zone of the magnetic cell, which is twice as large as the crystal's primitive cell and folds its bands. Spin–orbit coupling, which is left out, splits the 5f bands of plutonium, and may change the band gap markedly.", "Its bands and formation energy have no values with spin–orbit coupling, since the further runs for that didn't find the crystal's magnetic state again. In r²SCAN their gaps are none with it and 0.08 eV without it, on their own k-mesh."]}, "run_times": {"relaxation_and_ground_state": ["The learned potential PET-OMat, first guess at the structure, which DFT may not use (12 atoms): 11 s on 4 vCPUs (AMD EPYC).", "r²SCAN single point (12 atoms, 36 k-points, spin-polarised): 2.5 min on 4 vCPUs (Intel Xeon).", "r²SCAN single point, 38 runs (spin-polarised): from 68 s (12 atoms, 5×5×5 k-mesh, light settings) to 81 min (24 atoms, 72 k-points, light settings) on 16 vCPUs (Intel Xeon), summing to 9.4 h.", "r²SCAN single point (24 atoms, 144 k-points, spin-polarised): 26 min on 32 vCPUs (Intel Xeon).", "r²SCAN relaxation, 2 runs (spin-polarised): 5.6 min (12 atoms, 135 k-points, 7 steps) and 16 min (24 atoms, 75 k-points, 6 steps) on 16 vCPUs (Intel Xeon).", "r²SCAN single point, with its SCF unconverged, 3 runs (24 atoms, spin-polarised): from 21 min (144 k-points) to 39 min (75 k-points, light settings) on 16 vCPUs (Intel Xeon), summing to 97 min.", "r²SCAN single point with band energies, 4 runs (24 atoms, spin-polarised): from 6.2 min (48 k-points, bands at 11 k-points) to 28 min (144 k-points, bands at 134 k-points) on 16 vCPUs (Intel Xeon), summing to 74 min.", "r²SCAN single point with band energies, with its SCF unconverged, 2 runs (24 atoms, 144 k-points, spin-polarised): 20 min (bands at 134 k-points) and 24 min (bands at 55 k-points) on 16 vCPUs (Intel Xeon).", "r²SCAN+SOC single point with band energies (24 atoms, 48 k-points, bands at 11 k-points): 1.8 h on 16 vCPUs (Intel Xeon).", "Together these used 257 vCPU-hours."]}}